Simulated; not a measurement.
{"formula": "CsNaAsH", "space_group": "P3m1", "property": "refractive index and optical absorption", "method": {"name": "r²SCAN+rVV10 by independent particles, moved to HSE06's gap, without excitons, local fields, phonons or spin–orbit coupling", "program": "dft", "known_error": "In our tests on 54 crystals with direct gaps over 1.2 eV, it missed the refractive index measured below the gap by 3% on average, while Abbe numbers were about a quarter too high, and absorption near the edge was often only half the measured."}, "notes": ["The onsets share the error of HSE06's gap. In our tests on 150 semiconductors to which it gave 1 to 4 eV, HSE06 missed the measured gap by 0.3 eV on average, and was up to about 1 eV too narrow in ionic ones.", "The remaining notes are on the crystal's structure and ground state.", "The gap in r²SCAN+rVV10 is typically 20 to 30% too narrow, by our tests."], "caution": "Some of these results are doubtful; see the notes after them.", "structure": {"cell": {"a": 5.201, "c": 4.843}, "sites": [["Cs", "1a", 0, 0, 0], ["Na", "1b", "1/3", "2/3", 0.4957], ["As", "1c", "2/3", "1/3", 0.4945], ["H", "1c", "2/3", "1/3", 0.8126]], "relaxed_in": "r²SCAN+rVV10", "starting_structure": "a calculated one from the Alexandria database"}, "values": {"refractive_index_at_long_wavelengths": 2.15, "electronic_permittivity": 4.64, "refractive_index_at_589_nm": 2.44, "refractive_index_at_589_nm_by_polarisation": {"across c": 2.52, "along c": 2.28}, "birefringence_at_long_wavelengths": 0.082, "birefringence_at_589_nm": 0.245, "abbe_number": null, "onset_of_direct_absorption_at_1_per_μm_eV": 1.89, "onset_above_band_gap_eV": 0.19, "onset_of_direct_absorption_at_10_per_μm_eV": 2.82, "direct_absorption_at_589_nm_per_μm": 3.7, "efficiency_of_an_ideal_solar_cell_0.5_μm_thick_by_direct_absorption_percent": 21.7}, "ground_state": {"method": "r²SCAN+rVV10", "program": "dft", "energy_above_hull_meV_per_atom": 0, "magnetic_order": "none"}, "notes_on_the_results": {"notes": ["Every transition is moved up by 0.41 eV, which makes the least direct gap 1.87 eV, as in HSE06. The band gap in HSE06 is 1.69 eV, and without phonons nothing is absorbed between the two.", "The transition across r²SCAN+rVV10's least direct gap, at Γ, is allowed: its Kane energy 2|p|²/m is 2.47 eV, as a mean over polarisations (3.7 across c and 0.00 along c). That is summed over the 2 transitions within about 0.03 eV of the lowest.", "Some polarisation reaches 1 per μm at 1.88 eV, and at 2.84 eV all of them do, a spread of 0.96 eV. By axis, it is first reached at 1.88 eV across c and 2.84 eV along c.", "Up to 9 eV, the mean ε₂, smoothed by 0.1 eV, has peaks of 4.2 at 3.2 eV, 4.5 at 3.7 eV, 7.0 at 4.8 eV and 4.4 at 6.6 eV.", "Light of 589 nm lies above the direct gap, so the index there is the real part of a complex one, which we haven't tested and which can change fast with the wavelength. The mean index rises by 0.0271 from 656 to 486 nm, for an Abbe number of 53.3, which doesn't count, since the crystal absorbs at or near those wavelengths.", "Sunlight (AM1.5G) offers 22.7 mA/cm² above the band gap of 1.69 eV, of which a film 500 nm thick on a mirror, with no reflection at its front, absorbs 17.0 by direct transitions. With only the radiative loss of a perfect absorber with that gap, a film's efficiency would be 21.7%.", "Spin–orbit coupling, which is left out, narrows the band gap by 0.07 eV, and may move the onsets by as much."]}, "run_times": {"this_property": ["HSE06 single point with band energies (4 atoms, 150 k-points, bands at 4 k-points): 18 s on 16 vCPUs (Intel Xeon).", "r²SCAN+rVV10 single point with independent-particle optics (4 atoms, 162 k-points, 38 bands, k·p interpolation between the k-points): 19 s on 4 vCPUs (Intel Xeon).", "r²SCAN+rVV10 single point with independent-particle optics (4 atoms, 162 k-points, 1 k-point for the optics, 7 empty bands): 16 s on 4 vCPUs (Intel Xeon).", "Together these used 7.1 vCPU-minutes."]}}